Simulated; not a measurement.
{"formula": "La4CSb2", "space_group": "I4/mmm", "property": "relaxed structure and formation energy", "method": {"name": "r²SCAN+rVV10", "program": "dft"}, "notes": ["A learned potential took the relaxation's first steps, and DFT finished it. No distortion of lower symmetry was looked for, except any that an order of spins or orbitals brings, so the crystal may be unstable against one.", "The values with spin–orbit coupling rest on a further run, with no atom moved. All the others leave it out.", "The hull is built from a list of measured and predicted phases of these elements, in the same method. Most of those were relaxed by a learned potential and then loosely by DFT, which in a few left the potential's cell as it was.", "The states at the Fermi level are averaged over about 0.1 eV.", "A label such as La1 counts that element's sites, in the structure's order.", "Our list of phases has no other structure of this formula, so none was compared."], "values": {"formation_energy_eV_per_atom": -0.929, "energy_above_hull_meV_per_atom": 76, "cohesive_energy_eV_per_atom": 5.25, "band_gap_eV": 0.0, "states_at_fermi_level_per_eV_per_atom": 0.81, "unenhanced_sommerfeld_coefficient_mJ_per_K2_per_mol_of_atoms": 1.92, "density_g_per_cm3": 6.28, "volume_Å3_per_atom": 30.63, "magnetic_order": "none", "formation_energy_with_spin_orbit_eV_per_atom": -0.931, "band_gap_with_spin_orbit_eV": 0.0, "states_at_fermi_level_with_spin_orbit_per_eV_per_atom": 0.81, "dimensions_of_bonding": 3, "is_polar": false, "nearest_neighbours_Å": {"La–C": 2.55, "La–Sb": 3.31}, "neighbours": {"La1": "2 C at 2.55 Å (180° apart), 4 Sb at 3.44 Å and 8 La (4 at 3.60 and 4 at 3.67 Å)", "La2": "1 C at 2.65 Å, 5 Sb (1 at 3.31 and 4 at 3.62 Å) and 4 La at 3.67 Å", "C": "6 La (4 at 2.55 and 2 at 2.65 Å) [CLa₆ octahedron]", "Sb": "9 La (1 at 3.31, 4 at 3.44 and 4 at 3.62 Å)"}, "lowest_mixture_of_other_formulas": [{"formula": "La5CSb3", "space_group": "P6_3/mcm", "share_of_atoms": 0.643, "formation_energy_eV_per_atom": -1.131, "structure_is_from": "our own calculations"}, {"formula": "La3CSb", "space_group": "P6_3/mmc", "share_of_atoms": 0.357, "formation_energy_eV_per_atom": -0.78, "structure_is_from": "Alexandria"}], "energy_above_that_mixture_meV_per_atom": 76}, "structure": {"cell": {"a": 5.092, "c": 16.538}, "sites": [["La", "4c", 0, 0.5, 0], ["La", "4e", 0, 0, 0.1601], ["C", "2a", 0, 0, 0], ["Sb", "4e", 0, 0, 0.3605]], "relaxed_in": "r²SCAN+rVV10", "before_relaxation": {"source": "a calculated one from the Alexandria database", "space_group": "I4/mmm", "cell": {"a": 5.11, "c": 16.604}, "sites": [["La", "4c", 0, 0.5, 0], ["La", "4e", 0, 0, 0.1597], ["C", "2a", 0, 0, 0], ["Sb", "4e", 0, 0, 0.3603]]}}, "notes_on_the_results": {"notes": ["The formation energy is relative to double hcp La, graphite and rhombohedral Sb.", "No lower state came from starting with parallel or opposed spins. The first, coarse run had moments, which died in the relaxation."], "on_the_method": {"known_error": "On compounds with a large volume per atom in our tests, it missed measured formation enthalpies by 0.06 eV per atom and volumes by 1.7% on average. Its competing phases and elements may have used any of our builds. Put on one zero, their energies agreed within 0.13 meV per atom in nine of ten, but about one magnetic run in fifty ended in another state."}}, "run_times": {"relaxation_and_ground_state": ["The learned potential PET-MAD, first guess at the structure, which DFT may not use (7 atoms): 12 s on 4 vCPUs (AMD EPYC).", "r²SCAN+rVV10 single point, 12 runs (7 atoms): from 10 s (147 k-points, light settings) to 27 s (147 k-points, spin-polarised, light settings) on 4 vCPUs (AMD EPYC), summing to 3.0 min.", "r²SCAN+rVV10 single point, 6 runs (14 atoms, spin-polarised, light settings): from 6 s (100 k-points) to 16 s (128 k-points) on 16 vCPUs (AMD EPYC), summing to 64 s.", "r²SCAN+rVV10 relaxation, 2 runs (7 atoms, 243 k-points, spin-polarised, 6 steps): 18 to 19 s each on 16 vCPUs (AMD EPYC).", "r²SCAN+rVV10 single point with band energies (7 atoms, 243 k-points, bands at 111 k-points): 8 s on 16 vCPUs (AMD EPYC).", "r²SCAN+rVV10 single point with density of states (7 atoms, 147 k-points, 1,176-point k-mesh for the density of states): 11 s on 16 vCPUs (AMD EPYC).", "r²SCAN+rVV10+SOC single point with density of states (7 atoms, 147 k-points, 1,176-point k-mesh for the density of states): 25 s on 16 vCPUs (AMD EPYC).", "Together these used 51 vCPU-minutes."]}}